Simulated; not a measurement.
{"formula": "MnNiPtAl", "space_group": "I-4m2", "property": "optical response and colour of a metal", "method": {"name": "r²SCAN", "program": "dft", "known_error": "In our tests on 21 metals, its reflectance near 633 nm missed the measured one by 4 percentage points in the median, but by 19 to 28 in copper, TiN and AuAl₂, and in an earlier test by 38 in VN."}, "notes": ["The spectrum is that of independent particles, without local fields or spin–orbit coupling. The free electrons' damping isn't calculated, but taken as 0.1 eV. The transitions between bands are smeared by 0.1 eV, and their lifetimes, which would smooth peaks and dips, are left out.", "A reflectance is a flat surface's at normal incidence, and the colour is that of its mirror reflection in daylight. They and ε are means over polarisations. The film is free-standing and has that mean ε, and the sunlight is AM1.5G. The sphere is far smaller than the wavelength, and a value for a range is a mean over photon energy.", "These are the figures of the magnetic order that is given, and can change much with that order. The plasma energy and colour can be far off if the moments are false.", "The lowest plasmon is taken as the first energy at which ε₁ rises through zero with an ε₂ under 2, or under 5 if that zero is sharp. The strongest peak of energy loss can lie far higher. Over 8 eV ε₁ often grazes zero, so the plasmon can be many eV wide, and another zero could have counted. Its energy hasn't been tested against measurement.", "The remaining notes are on the crystal's structure and ground state.", "r²SCAN can give a metal moments that are too large, or that the real one lacks, and can choose the wrong order."], "structure": {"cell": {"a": 3.977, "c": 6.768}, "sites": [["Mn", "2a", 0, 0, 0], ["Ni", "2c", 0, 0.5, 0.25], ["Pt", "2d", 0, 0.5, 0.75], ["Al", "2b", 0, 0, 0.5]], "relaxed_in": "r²SCAN", "starting_structure": "a calculated one from the Alexandria database"}, "values": {"unscreened_plasma_energy_of_free_electrons_eV": 6.44, "least_unscreened_plasma_energy_over_polarisations_eV": 5.43, "polarisation_of_plasmon_and_onset": "along c", "lowest_plasmon_eV": 16.42, "interband_onset_eV": null, "reflectance_percent": {"450 nm": 46, "550 nm": 48, "633 nm": 53, "650 nm": 54}, "permittivity_at_633_nm": {"ε1": -0.6, "ε2": 13}, "interband_ε2": {"0.5 eV": 29, "0.75 eV": 20, "1 eV": 15, "1.25 eV": 11, "1.5 eV": 12, "2 eV": 13, "3 eV": 11, "5 eV": 7.3}, "plasmonic_quality_−ε1/ε2_at_633_nm": 0.04, "colour_CIELAB": {"L*": 75, "a*": 3, "b*": 3, "C*": 4}, "sunlight_absorbed_by_an_opaque_piece_percent": 40, "daylight_through_a_10_nm_film_percent": 32, "width_of_hyperbolic_range_eV": 0.0, "absorption_of_a_small_sphere_in_water_um2_per_um3": {"400 to 700 nm": 20, "700 to 1350 nm": 6.6}, "mean_interband_ε2_from_800_to_2500_nm": 16}, "ground_state": {"method": "r²SCAN", "program": "dft", "energy_above_hull_meV_per_atom": 6, "magnetic_order": "ferromagnetic"}, "notes_on_the_results": {"notes": ["The free electrons' plasma energy is 6.44 eV (5.4 across c and 8.1 along c). The plasmon is given for light polarised along c, where the crystal conducts best. That polarisation's ε₁ first rises through zero at 2.48 eV, but with an ε₂ of 9.5 that is too damped to count as a plasmon. The lowest zero that is sharp, or has little loss, is the plasmon at 16.42 eV.", "For light polarised along c, the ε₂ of the transitions between bands is already over 1 at 0.3 eV, the lowest energy that is looked at, so no onset is given. A clear window, in which it stays under 1 just above the plasmon, is looked for only where the plasmon lies under 5 eV.", "At 633 nm, by axis, ε is 2.5 + 16i across c and −6.8 + 7.9i along c. Depending on the polarisation, it reflects 48% across c and 62% along c, a contrast of 14 points.", "The absorption of a small sphere of it in water has no strong, clear peak between 0.5 and 5 eV, but rises to 57 μm² per μm³ by 5 eV. The sphere's plasmon needs ε₁ near −3.5 and a small ε₂.", "From 1.49 eV to 2.47 eV, ε₁ is negative for one polarisation and positive for another, and that is the widest of several such stretches. But to count as hyperbolic it has to be larger in size than ε₂ in both, and no such range is 0.05 eV wide. Within that stretch it comes nearest at 2.00 eV, where ε is 2.5 + 16i across c and −6.0 + 7.9i along c."]}, "run_times": {"this_property": ["r²SCAN single point with independent-particle optics (4 atoms, 3,888 k-points, 972-point k-mesh for the optics, 64 bands, k·p interpolation between the k-points, spin-polarised): 2.0 min on 4 vCPUs (AMD EPYC)."]}}